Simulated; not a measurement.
{"formula": "Na3Sr2TcO6", "space_group": "C2/m", "property": "electric field gradients and quadrupole couplings", "method": {"name": "r²SCAN", "program": "dft", "known_error": "In our tests on 74 crystals, none a known magnet or with a U, 83 quadrupole couplings lay typically 10% from the measured ones, but small ones can be far off, and in four salts with nearly degenerate d orbitals Fe's Mössbauer splittings were mostly 1.6 to 3 times too large."}, "notes": ["The gradients are for atoms at rest. Vzz is the tensor's principal value of largest size. A coupling is the size of eQVzz/h, for the isotope's tabulated quadrupole moment Q (Stone, IAEA, INDC(NDS)-0833, 2021). A site's number counts its element's sites in the structure's order.", "The remaining notes are on the crystal's structure and ground state.", "r²SCAN can choose the wrong magnetic order, or give one to a crystal that really has none."], "caution": "Some of these results are doubtful; see the notes after them.", "structure": {"cell": {"a": 5.924, "b": 10.395, "c": 5.774, "beta": 109.49}, "sites": [["Na", "2a", 0, 0, 0], ["Na", "4g", 0, 0.3526, 0], ["Sr", "4h", 0, 0.169, 0.5], ["Tc", "2d", 0, 0.5, 0.5], ["O", "4i", 0.2915, 0, 0.7031], ["O", "8j", 0.2089, 0.3628, 0.7185]], "relaxed_in": "r²SCAN", "starting_structure": "a calculated one from the Alexandria database"}, "values": {"sites": {"Na1": {"Vzz_1e21_V_per_m2": 2.27, "asymmetry": 0.87, "Vzz_axis": "at 86° to its shortest bond (to O)", "isotope": "23Na", "quadrupole_coupling_size_MHz": 5.7, "highest_NQR_line_MHz": 3.19}, "Na2": {"Vzz_1e21_V_per_m2": -1.62, "asymmetry": 0.29, "Vzz_axis": "towards a neighbouring O", "isotope": "23Na", "quadrupole_coupling_size_MHz": 4.09, "highest_NQR_line_MHz": 2.07}, "Sr": {"Vzz_1e21_V_per_m2": 7.7, "asymmetry": 0.32, "isotope": "87Sr", "quadrupole_coupling_size_MHz": 56.8, "highest_NQR_line_MHz": 9.38}, "Tc": {"Vzz_1e21_V_per_m2": -9.28, "asymmetry": 0.19, "isotope": "99Tc", "quadrupole_coupling_size_MHz": 28.9, "highest_NQR_line_MHz": 4.81}, "O1": {"Vzz_1e21_V_per_m2": -4.26, "asymmetry": 0.94, "isotope": "17O", "quadrupole_coupling_size_MHz": 2.63, "highest_NQR_line_MHz": 0.703}, "O2": {"Vzz_1e21_V_per_m2": 7.17, "asymmetry": 0.06, "isotope": "17O", "quadrupole_coupling_size_MHz": 4.44, "highest_NQR_line_MHz": 1.33}}}, "ground_state": {"method": "r²SCAN", "program": "dft", "energy_above_hull_meV_per_atom": 36, "magnetic_order": "antiferromagnetic", "kind_of_order_is_decided_in_this_method": false}, "notes_on_the_results": {"notes": ["The gradients are those of the magnetic state, whose order, uneven filling of the orbitals or slight distortion can give a site a gradient or an asymmetry that the structure's symmetry forbids. Where it makes a site's atoms differ, the largest is given. Vzz runs from −4.55 to +7.17 at O2. An NQR line leaves out the hyperfine field of that order, which would split it.", "Where the asymmetry is near 1, Vzz's sign and axis say little.", "The remaining notes are on the crystal's structure and ground state.", "The magnetic order is undecided, since the lowest states are too close to rank with confidence.", "The gap depends on the order: in r²SCAN and on the same k-points, another state, with a net moment of 2.0 μB per formula unit, has a gap that is 0.13 eV narrower.", "In its magnetic order, a distortion strains the crystal by up to 0.3% and shifts atoms by up to 0.06 Å, which is averaged out in the structure that is given.", "Without a U, the gap in r²SCAN of a compound with moments on an open d shell can be several times too narrow."]}, "run_times": {"this_property": ["r²SCAN single point with electric field gradients (24 atoms, 140 k-points, spin-polarised): 87 s on 16 vCPUs (Intel Xeon)."]}}